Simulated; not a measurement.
{"material": "amorphous SiO₂/largely crystalline HfO₂ with an oxide layer of 50% In and 50% Na", "family": "dipole layers between amorphous silica and largely crystalline hafnia", "design": {"dopant": "Na", "codopant": "In", "share": 50}, "added_cations_1e14_per_cm2": {"In": 3.63, "Na": 3.63}, "method": "Learned potentials made this structure. NEP89 quenched the two films, and PET-MAD relaxed them, and then, with every mass set to 25 u, melted the middle of the stack at 5000 K, held it at 3200 K for 4.5 ps, cooled it to 1400 K in 9 ps and then to 100 K, and relaxed it. r²SCAN at 500 eV (PAW, Γ point, dipole correction) then relaxed it for up to 12 steps, towards 0.12 eV/Å. Atoms tagged 0 stayed where the potentials put them, and those tagged 2 moved as one body. The undoped stacks' and crystalline oxides' values were calculated beforehand in the DFT code, with the same PAW files. A threshold shift is the vacuum step of a blank, which is the same stack with a layer of HfO₂, less this stack's.", "check_against_measurements": "This method missed its check: for six elements, differences between mean shifts were 0.32 V off, where 0.25 was allowed and predicting no change gives 0.44. That supports a large change's direction, and not its size. The other quantities are unchecked. No measured shift was compared for In. No measured shift was compared for Na.", "limits": "There is no silicon channel, gate metal or fixed charge, and the layer was put at the interface by hand. The potentials have no explicit long-range electrostatics. PET-MAD's energies favour large dipoles more than r²SCAN's do, so it probably exaggerates differences between layers. The slab's free faces can set its gap. The melt's height is fixed by an assumed volume for each oxide, which the added thickness mostly repeats.", "note": "This is one small glass. Its step scatters from glass to glass by 0.6 to 1.2 V, depending on the layer, so only the mean of many is a prediction. A state's shares are as the DFT code divides it among the atoms, and another division would give other shares.", "zero_of_the_shifts": "The blank only adds HfO₂ to HfO₂, which should shift nothing, yet its vacuum step lies 0.26 ± 0.05 V from that of the stack with no layer, for an unknown cause. So the zero of these shifts is unsure by about that much, and those from the blank were mostly more negative than the measured ones.", "threshold_shift_of_all_cells_V": {"mean": -0.918, "standard_error": 0.085, "cells": 128, "mean_from_the_stack_with_no_layer": -0.653}, "r2SCAN": {"vacuum_step_hafnia_less_silica_eV": -0.19, "slab_gap_eV": 3.178, "highest_filled_state_shares": {"Si": 0.0, "O": 0.95, "Hf": 0.05, "In": 0.0, "Na": 0.0}, "lowest_empty_state_shares": {"Si": 0.03, "O": 0.54, "Hf": 0.03, "In": 0.34, "Na": 0.07}, "threshold_shift_V": -1.411, "largest_force_left_eV_per_angstrom": 0.114, "dopants": {"In": {"effective_coordination_number": 4.09, "oxygen_bond_angstrom": 2.07, "share_of_its_oxygens_on_Si": 0.31, "share_of_its_oxygens_on_Hf": 0.54}, "Na": {"effective_coordination_number": 3.69, "oxygen_bond_angstrom": 2.387, "share_of_its_oxygens_on_Si": 0.31, "share_of_its_oxygens_on_Hf": 0.56}}, "Si_O_Si_bridges": 46, "oxygens_on_one_Si": 4, "O_O_bonds": 0}, "structure_from_the_learned_potentials": {"cell_angstrom": [10.5, 10.5, 29.0], "elements": "Si Si Si Si O Si O O O O O O O O Si O Si O O O O Si Si O Si O Si Si O Si O Si O O Si O O Si Si O Si O O O Si O Si O O O O O O O O Si O O O Si O O O O O O Si O O O Si O O O O Hf Hf Hf O O Hf O Hf O Hf O O Hf O O Hf Hf O O Hf Hf O O Hf Hf O O O O Hf O O Hf O Hf O O Hf O O O O O O O Hf O O O O Hf Hf O O O O O Hf Hf O O O O O O O O Hf Hf In O O O Na In In O O O Na Na Na In O O", "tags": "1011010101001010100110011001000000101001000111001101111100101101010111101222222221111221111221211111112211122121212122121112112122111222121222221111111111111111", "positions_angstrom": [[5.17, 10.005, 11.94], [0.029, 0.477, 6.487], [3.912, 2.114, 12.013], [1.37, 1.212, 10.206], [0.359, 4.674, 5.848], [9.2, 2.534, 11.324], [9.82, 3.483, 7.87], [8.467, 1.153, 11.87], [0.684, 6.24, 8.057], [6.743, 9.607, 12.124], [0.181, 1.954, 5.835], [3.672, 9.9, 8.139], [10.18, 7.65, 10.3], [10.15, 7.222, 5.859], [4.404, 3.887, 9.79], [7.643, 7.976, 5.937], [10.295, 6.249, 9.416], [6.54, 6.491, 7.735], [8.519, 3.264, 5.567], [4.942, 10.276, 10.362], [1.4, 8.566, 12.259], [5.299, 6.483, 8.747], [2.772, 0.63, 7.538], [3.761, 3.21, 13.152], [8.212, 10.104, 11.546], [7.267, 3.893, 7.789], [9.726, 9.904, 9.008], [1.981, 5.146, 11.309], [4.418, 3.445, 8.238], [9.18, 8.419, 6.363], [9.658, 9.838, 5.688], [4.358, 3.107, 6.668], [4.987, 6.878, 5.656], [2.139, 1.494, 8.766], [0.57, 5.712, 13.755], [1.559, 10.446, 6.695], [4.202, 8.708, 12.366], [0.732, 6.16, 6.427], [6.57, 6.749, 6.146], [5.254, 7.94, 9.438], [3.713, 6.039, 6.319], [9.44, 8.628, 7.982], [3.912, 6.239, 7.923], [4.864, 2.692, 10.775], [4.193, 9.186, 9.447], [2.928, 6.483, 11.606], [8.556, 4.02, 8.744], [9.779, 0.637, 7.932], [4.729, 0.836, 12.716], [10.143, 6.714, 12.784], [2.232, 6.563, 5.926], [0.186, 2.205, 10.695], [5.329, 5.289, 9.878], [9.309, 9.17, 12.317], [8.341, 3.138, 10.067], [10.386, 8.026, 11.898], [7.074, 5.351, 5.496], [8.817, 5.601, 9.067], [9.21, 3.512, 12.552], [9.993, 3.36, 6.258], [0.65, 5.337, 10.426], [2.557, 1.366, 11.348], [3.708, 4.437, 5.971], [0.554, 10.259, 9.953], [3.584, 1.677, 6.579], [1.427, 4.715, 12.758], [7.146, 3.866, 6.164], [2.923, 4.222, 10.38], [2.852, 8.626, 10.139], [8.398, 9.901, 9.952], [2.822, 8.098, 11.658], [5.812, 2.971, 5.934], [0.689, 0.18, 19.742], [0.716, 6.505, 23.451], [7.719, 6.504, 23.444], [4.219, 10.386, 21.973], [5.968, 2.55, 23.074], [7.718, 10.387, 21.975], [5.968, 4.021, 21.681], [9.47, 6.549, 21.488], [9.467, 2.55, 23.08], [9.426, 0.154, 17.754], [4.21, 9.356, 18.159], [0.701, 2.676, 19.741], [0.724, 9.35, 18.003], [5.969, 6.548, 21.488], [9.469, 4.021, 21.69], [4.035, 4.183, 17.912], [9.476, 8.167, 17.847], [4.165, 5.373, 19.813], [7.731, 9.285, 18.015], [7.719, 5.135, 21.971], [7.714, 3.698, 23.501], [0.706, 5.398, 19.869], [0.719, 5.137, 21.976], [7.896, 4.2, 17.836], [2.288, 2.897, 17.799], [4.358, 3.598, 16.076], [0.71, 4.101, 18.299], [2.438, 1.52, 19.334], [4.406, 2.59, 19.12], [7.769, 0.139, 19.818], [2.465, 1.301, 21.491], [2.467, 9.274, 21.69], [9.464, 1.498, 19.28], [9.551, 5.484, 17.813], [2.518, 0.142, 17.881], [0.716, 10.388, 21.977], [5.97, 1.298, 21.491], [5.954, 6.629, 19.35], [2.464, 6.552, 21.493], [7.772, 5.385, 19.796], [4.218, 5.136, 21.972], [2.553, 8.084, 17.745], [4.22, 6.502, 23.447], [4.234, 7.906, 19.624], [9.467, 9.272, 21.685], [4.219, 3.695, 23.499], [4.192, 0.145, 19.857], [5.969, 9.27, 21.684], [5.99, 1.353, 19.419], [5.959, 0.084, 17.88], [7.652, 7.893, 19.523], [0.718, 1.255, 23.452], [9.623, 2.937, 17.797], [9.455, 6.809, 19.386], [2.468, 2.549, 23.077], [7.506, 2.609, 19.07], [7.717, 8.946, 23.501], [0.715, 8.947, 23.502], [7.642, 8.921, 15.932], [2.379, 5.423, 17.842], [2.491, 6.782, 19.379], [2.467, 7.8, 23.078], [4.219, 8.944, 23.501], [0.718, 3.698, 23.504], [0.836, 9.126, 15.993], [7.718, 1.255, 23.45], [0.767, 7.913, 19.539], [4.217, 1.253, 23.446], [2.468, 4.022, 21.688], [9.468, 1.301, 21.494], [5.968, 7.798, 23.074], [9.467, 7.799, 23.074], [4.766, 4.659, 14.425], [5.949, 5.134, 17.926], [6.474, 5.176, 13.435], [1.586, 6.584, 14.605], [3.701, 1.378, 15.737], [5.84, 8.067, 15.6], [8.193, 4.298, 14.129], [5.876, 7.986, 17.742], [4.193, 9.382, 15.961], [7.528, 3.828, 15.982], [5.818, 6.552, 11.879], [9.829, 7.063, 15.958], [9.456, 10.258, 15.338], [2.608, 8.015, 15.578], [10.0, 5.08, 14.761], [4.42, 6.746, 14.958]]}, "structure_after_r2SCAN": {"cell_angstrom": [10.5, 10.5, 29.0], "elements": "Si Si Si Si O Si O O O O O O O O Si O Si O O O O Si Si O Si O Si Si O Si O Si O O Si O O Si Si O Si O O O Si O Si O O O O O O O O Si O O O Si O O O O O O Si O O O Si O O O O Hf Hf Hf O O Hf O Hf O Hf O O Hf O O Hf Hf O O Hf Hf O O Hf Hf O O O O Hf O O Hf O Hf O O Hf O O O O O O O Hf O O O O Hf Hf O O O O O Hf Hf O O O O O O O O Hf Hf In O O O Na In In O O O Na Na Na In O O", "tags": "1011010101001010100110011001000000101001000111001101111100101101010111101222222221111221111221211111112211122121212122121112112122111222121222221111111111111111", "positions_angstrom": [[5.16, 9.949, 11.946], [0.029, 0.477, 6.487], [3.91, 2.053, 11.983], [1.369, 1.182, 10.193], [0.359, 4.674, 5.848], [9.197, 2.48, 11.287], [9.82, 3.483, 7.87], [8.5, 1.089, 11.844], [0.684, 6.24, 8.057], [6.738, 9.589, 12.12], [0.181, 1.954, 5.835], [3.672, 9.9, 8.139], [10.199, 7.6, 10.319], [10.15, 7.222, 5.859], [4.415, 3.864, 9.79], [7.643, 7.976, 5.937], [10.301, 6.222, 9.418], [6.54, 6.491, 7.735], [8.519, 3.264, 5.567], [4.909, 10.24, 10.377], [1.382, 8.509, 12.28], [5.299, 6.483, 8.747], [2.772, 0.63, 7.538], [3.726, 3.193, 13.06], [8.214, 10.041, 11.551], [7.267, 3.893, 7.789], [9.726, 9.904, 9.008], [1.956, 5.063, 11.286], [4.418, 3.445, 8.238], [9.18, 8.419, 6.363], [9.658, 9.838, 5.688], [4.358, 3.107, 6.668], [4.987, 6.878, 5.656], [2.139, 1.494, 8.766], [0.515, 5.494, 13.712], [1.559, 10.446, 6.695], [4.185, 8.641, 12.356], [0.732, 6.16, 6.427], [6.57, 6.749, 6.146], [5.243, 7.946, 9.404], [3.713, 6.039, 6.319], [9.44, 8.628, 7.982], [3.912, 6.239, 7.923], [4.865, 2.64, 10.742], [4.168, 9.164, 9.448], [2.877, 6.421, 11.616], [8.556, 4.02, 8.744], [9.779, 0.637, 7.932], [4.715, 0.787, 12.707], [10.155, 6.606, 12.79], [2.232, 6.563, 5.926], [0.182, 2.171, 10.656], [5.32, 5.281, 9.88], [9.287, 9.077, 12.32], [8.338, 3.096, 10.034], [10.376, 7.933, 11.929], [7.074, 5.351, 5.496], [8.817, 5.601, 9.067], [9.194, 3.458, 12.506], [9.993, 3.36, 6.258], [0.646, 5.262, 10.376], [2.551, 1.305, 11.328], [3.708, 4.437, 5.971], [0.565, 10.227, 9.931], [3.584, 1.677, 6.579], [1.357, 4.536, 12.672], [7.146, 3.866, 6.164], [2.928, 4.19, 10.346], [2.835, 8.573, 10.134], [8.404, 9.86, 9.95], [2.794, 8.042, 11.655], [5.812, 2.971, 5.934], [0.645, -0.368, 19.763], [0.671, 5.936, 23.469], [7.674, 5.936, 23.462], [4.174, 9.817, 21.991], [5.923, 1.982, 23.092], [7.673, 9.819, 21.993], [5.923, 3.452, 21.699], [9.425, 5.981, 21.506], [9.422, 1.981, 23.098], [9.38, -0.376, 17.792], [4.18, 8.812, 18.208], [0.654, 2.128, 19.756], [0.676, 8.818, 18.065], [5.924, 5.98, 21.506], [9.424, 3.452, 21.708], [3.987, 3.64, 17.961], [9.441, 7.638, 17.907], [4.12, 4.809, 19.824], [7.694, 8.749, 18.071], [7.674, 4.567, 21.988], [7.669, 3.129, 23.519], [0.657, 4.842, 19.882], [0.674, 4.569, 21.994], [7.863, 3.662, 17.843], [2.246, 2.334, 17.813], [4.258, 3.123, 16.088], [0.666, 3.552, 18.312], [2.392, 0.973, 19.373], [4.358, 2.026, 19.133], [7.726, -0.412, 19.839], [2.42, 0.733, 21.509], [2.422, 8.705, 21.708], [9.408, 0.962, 19.305], [9.509, 4.946, 17.818], [2.486, -0.389, 17.918], [0.671, 9.819, 21.994], [5.925, 0.729, 21.508], [5.914, 6.071, 19.363], [2.419, 5.983, 21.51], [7.734, 4.82, 19.794], [4.173, 4.568, 21.99], [2.511, 7.55, 17.765], [4.175, 5.934, 23.464], [4.198, 7.342, 19.646], [9.422, 8.704, 21.702], [4.174, 3.127, 23.517], [4.153, -0.413, 19.881], [5.924, 8.701, 21.702], [5.948, 0.806, 19.448], [5.923, -0.468, 17.919], [7.598, 7.333, 19.55], [0.673, 0.687, 23.469], [9.579, 2.393, 17.813], [9.414, 6.248, 19.41], [2.423, 1.981, 23.094], [7.455, 2.052, 19.054], [7.672, 8.378, 23.519], [0.67, 8.379, 23.52], [7.639, 8.437, 15.97], [2.335, 4.872, 17.863], [2.447, 6.229, 19.399], [2.422, 7.232, 23.096], [4.174, 8.376, 23.518], [0.673, 3.129, 23.522], [0.782, 8.697, 16.039], [7.673, 0.686, 23.468], [0.735, 7.359, 19.574], [4.172, 0.685, 23.463], [2.423, 3.454, 21.705], [9.422, 0.732, 21.512], [5.924, 7.23, 23.092], [9.422, 7.23, 23.092], [4.78, 4.294, 14.555], [5.902, 4.578, 17.936], [6.44, 4.89, 13.532], [1.591, 6.259, 14.577], [3.432, 0.898, 16.068], [5.811, 7.659, 15.618], [8.161, 4.018, 14.157], [5.837, 7.434, 17.746], [4.164, 8.956, 16.019], [7.531, 3.347, 15.956], [5.356, 6.241, 12.18], [9.751, 6.698, 15.972], [9.405, 9.833, 15.441], [2.573, 7.647, 15.604], [9.951, 4.853, 14.714], [4.393, 6.395, 14.877]]}, "run_times": ["melt and quench of 2 cells with the learned potential PET-MAD, 64 runs (160 atoms): 1,886 to 6,805 s each on 4 vCPUs (AMD EPYC, Intel Xeon).", "r²SCAN relaxation, 128 runs (160 atoms): 115 to 591 s each on 16 vCPUs (AMD EPYC, Intel Xeon).", "HSE06 single point, 4 runs (160 atoms): 429 to 851 s each on 16 vCPUs (AMD EPYC, Intel Xeon)."]}